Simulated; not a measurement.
{"formula": "HfZr4Ag", "space_group": "P4/mmm", "property": "plasma frequency and Fermi velocity", "method": {"name": "r²SCAN", "program": "The DFT code and BoltzTraP2 26.3.1", "known_error": "In our tests on 28 metals, its plasma frequencies missed the measured ones by 13% in the median and were mostly too high, most of all in the magnets Fe and FeSn, at 1.7 and 2.6 times the measured."}, "notes": ["BoltzTraP2 interpolated the bands from 2436 irreducible k-points. The sums over the Fermi surface are at 300 K, without spin–orbit coupling. The plasma frequency is Drude's, unscreened. All electrons are taken to have one mean free path λ, which isn't calculated. Correlations that make electrons heavier are left out."], "values": {"plasma_frequency_eV": 3.79, "rms_fermi_velocity_1e5_m_per_s": 3.27, "resistivity_times_mean_free_path_1e-16_ohm_m2": 12.5, "lowest_plasma_frequency_eV": 2.68, "highest_plasma_frequency_eV": 4.24, "resistivity_times_mean_free_path_along_best_axis_1e-16_ohm_m2": 9.84, "resistivity_times_mean_free_path_along_worst_axis_1e-16_ohm_m2": 27.8}, "structure": {"cell": {"a": 3.196, "c": 12.942}, "sites": [["Hf", "1a", 0, 0, 0], ["Zr", "2g", 0, 0, 0.3442], ["Zr", "2h", 0.5, 0.5, 0.1724], ["Ag", "1d", 0.5, 0.5, 0.5]], "relaxed_in": "r²SCAN", "starting_structure": "a calculated one from the Alexandria database"}, "ground_state": {"method": "r²SCAN", "program": "dft", "energy_above_hull_meV_per_atom": 61, "magnetic_order": "none"}, "notes_on_the_results": {"notes": ["The plasma frequency is 4.24 eV in the ab plane and 2.68 along c, with a root mean square of 3.79. On their own k-mesh, these sums have 1.13 states per eV and atom at the Fermi level.", "The resistivity times λ is 9.84 × 10⁻¹⁶ Ω m² in the ab plane and 27.8 along c, with a harmonic mean of 12.5."]}, "run_times": {"this_property": ["r²SCAN single point with band energies, 2 runs (6 atoms, 324 k-points): 13 s (bands at 72 k-points) and 15 s (bands at 162 k-points) on 4 vCPUs (AMD EPYC).", "r²SCAN single point with band energies, 8 runs (6 atoms, 324 k-points): from 7 s (bands at 363 k-points) to 21 s (bands at 1,218 k-points) on 16 vCPUs (AMD EPYC), summing to 94 s.", "BoltzTraP2, band interpolation and Boltzmann transport, 5 runs (6 atoms, 8 bands): from 6 s (72 irreducible k-points) to 56 s (2,436 irreducible k-points) on 4 vCPUs (AMD EPYC), summing to 88 s.", "Together these used 33 vCPU-minutes."]}}